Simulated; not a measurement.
{"formula": "FeTaNbO6", "space_group": "P4_2nm", "property": "electric field gradients and quadrupole couplings", "method": {"name": "r²SCAN+U (U = 2.5 eV on Fe)", "program": "dft", "known_error": "In our tests on 74 crystals, none a known magnet or with a U, 83 quadrupole couplings lay typically 10% from the measured ones, but small ones can be far off, and in four salts with nearly degenerate d orbitals Fe's Mössbauer splittings were mostly 1.6 to 3 times too large."}, "notes": ["The gradients are for atoms at rest. Vzz is the tensor's principal value of largest size. A coupling is the size of eQVzz/h, for the isotope's tabulated quadrupole moment Q (Stone, IAEA, INDC(NDS)-0833, 2021). A site's number counts its element's sites in the structure's order.", "Spin–orbit coupling is left out, which can move the gradients at and beside Ta. In our tests it moved some heavy elements' by next to nothing, and Bi's in Bi₂Se₃ by over half.", "The gradients are those of the magnetic state, whose order, uneven filling of the orbitals or slight distortion can give a site a gradient or an asymmetry that the structure's symmetry forbids. Where it makes a site's atoms differ, the largest is given. An NQR line leaves out the hyperfine field of that order, which would split it.", "The remaining notes are on the crystal's structure and ground state.", "In our tests on oxides, the gap in r²SCAN with a U missed measured ones by 0.5 eV on average, and was about as often too wide as too narrow.", "r²SCAN+U can choose the wrong magnetic order, or give one to a crystal that really has none."], "caution": "Some of these results are doubtful; see the notes after them.", "structure": {"cell": {"a": 4.773, "c": 9.19}, "sites": [["Fe", "2a", 0, 0, 0], ["Ta", "2a", 0, 0, 0.3318], ["Nb", "2a", 0, 0, 0.6706], ["O", "4c", 0.1887, 0.1887, 0.5], ["O", "4c", 0.2065, 0.2065, 0.1801], ["O", "4c", 0.2071, 0.2071, 0.821]], "relaxed_in": "r²SCAN+U (U = 2.5 eV on Fe)", "starting_structure": "a calculated one from the Alexandria database"}, "values": {"sites": {"Fe": {"Vzz_1e21_V_per_m2": 17.4, "asymmetry": 0.31}, "Ta": {"Vzz_1e21_V_per_m2": 6.94, "asymmetry": 0.18, "isotope": "181Ta", "quadrupole_coupling_size_MHz": 532, "highest_NQR_line_MHz": 114}, "Nb": {"Vzz_1e21_V_per_m2": 2.37, "asymmetry": 0.61, "Vzz_axis": "at right angles to c", "isotope": "93Nb", "quadrupole_coupling_size_MHz": 18.3, "highest_NQR_line_MHz": 2.95}, "O1": {"Vzz_1e21_V_per_m2": 2.73, "asymmetry": 0.38, "isotope": "17O", "quadrupole_coupling_size_MHz": 1.69, "highest_NQR_line_MHz": 0.493}, "O2": {"Vzz_1e21_V_per_m2": -2.77, "asymmetry": 0.85, "isotope": "17O", "quadrupole_coupling_size_MHz": 1.72, "highest_NQR_line_MHz": 0.465}, "O3": {"Vzz_1e21_V_per_m2": -2.87, "asymmetry": 0.83, "isotope": "17O", "quadrupole_coupling_size_MHz": 1.78, "highest_NQR_line_MHz": 0.482}}}, "ground_state": {"method": "r²SCAN+U", "program": "dft", "energy_above_hull_meV_per_atom": 12, "magnetic_order": "antiferromagnetic"}, "notes_on_the_results": {"notes": ["By Löwdin's projections, Nb's d orbitals hold 2.97 electrons, and dxy + dx²−y² − (dxz + dyz)/2 − dz² is +0.03, with z along the axis of Vzz. These counts move charge from anions to cations, so they compare only between sites with like neighbours, and to about 0.03 electron. A positive imbalance makes Vzz more positive, but uneven p orbitals, which aren't counted, often outweigh it.", "Where the asymmetry is near 1, Vzz's sign and axis say little.", "The remaining notes are on the crystal's structure and ground state.", "The electrons with a U may settle in several states, and this is the lowest that a search found in this cell."]}, "run_times": {"this_property": ["r²SCAN+U single point with electric field gradients (36 atoms, 96 k-points, spin-polarised): 63 s on 16 vCPUs (AMD EPYC).", "r²SCAN+U single point (36 atoms, 96 k-points, spin-polarised): 78 s on 16 vCPUs (AMD EPYC).", "Together these used 38 vCPU-minutes."]}}